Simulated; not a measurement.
{"formula": "Cs2ZrIBr5", "space_group": "I4mm", "property": "band gap", "method": {"name": "HSE06, without phonons or spin–orbit coupling, but for the values that name the coupling", "program": "dft", "known_error": "In our tests on 150 semiconductors to which it gave 1 to 4 eV, HSE06 missed the measured gap by 0.3 eV on average, and was up to about 1 eV too narrow in ionic ones."}, "notes": ["The change that spin–orbit coupling makes to the gap is from HSE06 made self-consistent with it.", "In our tests on 16 gaps under 4 eV, HSE06 with the coupling was 0.2 eV narrower than measured on average, and it can be 1 eV narrower in an ionic crystal.", "Coordinates of k are in the reciprocal axes of the conventional cell."], "values": {"band_gap_eV": 3.22, "gap_type": "indirect, but nearly direct", "valence_top_at": "Γ", "conduction_bottom_at": "zone-boundary point k = (0.5, 0.5, 0)", "least_direct_gap_eV": 3.24, "least_direct_gap_at": "Γ", "band_gap_with_spin_orbit_eV": 2.97, "gap_type_with_spin_orbit": "direct, or nearly so", "least_direct_gap_with_spin_orbit_eV": 2.97}, "structure": {"cell": {"a": 7.752, "c": 10.943}, "sites": [["Cs", "4b", 0, 0.5, 0], ["Zr", "2a", 0, 0, 0.2469], ["I", "2a", 0, 0, 0.51], ["Br", "2a", 0, 0, 0.0067], ["Br", "8c", 0.2399, 0.2399, 0.2515]], "relaxed_in": "r²SCAN+rVV10", "starting_structure": "a calculated one from the Alexandria database"}, "ground_state": {"method": "r²SCAN+rVV10", "program": "dft", "energy_above_hull_meV_per_atom": 7, "band_gap_eV": 2.54, "band_gap_with_spin_orbit_eV": 2.31, "magnetic_order": "none"}, "run_times": {"this_property": ["HSE06 single point with band energies (9 atoms, 3×3×3 k-mesh, bands at 5 k-points): 19 s on 16 vCPUs (Intel Xeon).", "HSE06 single point (9 atoms, 16 k-points): 11 s on 16 vCPUs (Intel Xeon).", "HSE06+SOC single point (9 atoms, 16 k-points): 82 s on 16 vCPUs (Intel Xeon).", "Together these used 30 vCPU-minutes."]}}